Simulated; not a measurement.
{"formula": "La(OH)3", "space_group": "P6_3/m", "property": "electric field gradients and quadrupole couplings", "method": {"name": "r²SCAN", "program": "dft", "known_error": "In our tests on 74 crystals, 83 quadrupole couplings of various elements lay typically 10% from the measured ones, and within 25% four times in five, though small ones can be far off."}, "notes": ["The gradients are for atoms at rest. Vzz is the tensor's principal value of largest size. A coupling is the size of eQVzz/h, for the isotope's tabulated quadrupole moment Q (Stone, IAEA, INDC(NDS)-0833, 2021).", "Our tests had no ²H. Where water or a CH₃, NH₃ or NH₄ group turns, a measured coupling is an average, and can be far smaller.", "The remaining notes are on the crystal's structure and ground state.", "The gap in r²SCAN is typically 20 to 30% too narrow, by our tests."], "values": {"sites": {"La": {"Vzz_1e21_V_per_m2": -5.17, "asymmetry": 0.0, "Vzz_axis": "along c", "isotope": "139La", "quadrupole_coupling_size_MHz": 25.8, "highest_NQR_line_MHz": 5.52}, "O": {"Vzz_1e21_V_per_m2": 13.1, "asymmetry": 0.05, "isotope": "17O", "quadrupole_coupling_size_MHz": 8.08, "highest_NQR_line_MHz": 2.42}, "H": {"Vzz_1e21_V_per_m2": 4.56, "asymmetry": 0.01, "isotope": "2H", "quadrupole_coupling_size_MHz": 0.315, "highest_NQR_line_MHz": 0.237}}}, "structure": {"cell": {"a": 6.552, "c": 3.841}, "sites": [["La", "2c", "1/3", "2/3", 0.25], ["O", "6h", 0.3913, 0.082, 0.25], ["H", "6h", 0.2762, 0.1324, 0.25]], "relaxed_in": "r²SCAN", "starting_structure": "a calculated one from the Materials Project"}, "measured": ["The measured quadrupole coupling of its La atoms is 22 MHz, for ¹³⁹La, by nuclear magnetic resonance, on a powder (Spencer Noakes, thesis, 2013)."], "ground_state": {"method": "r²SCAN", "program": "dft", "energy_above_hull_meV_per_atom": 0, "magnetic_order": "none"}, "run_times": {"this_property": ["r²SCAN single point with electric field gradients (14 atoms, 360 k-points): 8 s on 4 vCPUs (AMD EPYC)."]}}